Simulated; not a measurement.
{"material": "β-Al₀.₇₅In₀.₅Ga₀.₇₅O₃/β-Ga₂O₃ on β-Ga₂O₃(001)", "family": "junctions of β-Ga₂O₃'s alloys", "design": {"substrate": "beta-Ga2O3", "face": "001", "first": "beta-Al0.75In0.5Ga0.75O3", "second": "beta-Ga2O3"}, "junction": "β-Al₀.₇₅In₀.₅Ga₀.₇₅O₃/β-Ga₂O₃ on β-Ga₂O₃(001)", "structure": "β-gallia", "substrate": "β-Ga₂O₃", "face": "(001)", "method": {"program": "dft", "version": "0.2.0 for most permittivities and relaxations of superlattices", "settings": "PAW at 520 eV. Each layer is relaxed in r²SCAN as a strained bulk crystal. Its band edges are those of a dielectric-dependent hybrid, which is PBE0 with its share of exact exchange set once to the inverse of the layer's electronic permittivity in r²SCAN. r²SCAN adds the shifts from a finer k-mesh and from spin–orbit coupling. The potentials at the atoms of an r²SCAN superlattice line up the two layers, whose middles are held while the interfaces relax, and the barriers are the mean of its two interfaces'."}, "check_against_measurements": {"summary": "The barrier for electrons was compared with 10 measured junctions of β-(Al,Ga)₂O₃ on β-Ga₂O₃ (Bhuiyan et al., 2020, 2021 and 2023; Wakabayashi et al., 2018), each a valence offset from photoemission plus measured gaps, with up to 52% Al, which was rounded to eighths. Its mean error was 0.07 eV in a value and 0.12 eV in a change between two junctions, but nine of the ten come from one laboratory and are uncertain by 0.15 to 0.2 eV, and four are on (100), which isn't offered here since its calculated value depends by up to 0.2 eV on where the alloy's cell is cut. The barrier for holes, on which the type of alignment rests, failed its check, and the face's effect, alloys with In or more Al, other substrates and the gaps are unchecked.", "properties": {"barrier for electrons": {"bar": "met", "least_change_taken_as_resolved": "0.2 eV"}}, "failed": {"barrier for holes": "an error in a change of 0.133 eV, against a bar of 0.06 and 0.125 for predicting no change"}}, "warnings": "An alloy is one small ordered cell, the interfaces are undoped, and the atoms don't vibrate. Whether a layer could be grown, or would relax its strain, separate or take another structure, is untested.", "definitions": "The barrier for electrons is the second layer's conduction edge less the first's, and that for holes is the first's valence edge less the second's. Of the four methods, the last is the result, and the only one that the check against measurements speaks of. The substrate only sets the lattice in the plane. Strain is positive under tension, against a lattice that in an alloy is interpolated linearly between calculated ones.", "barriers_from_the_first_layer_into_the_second_eV": {"r²SCAN": {"electrons": -0.077, "holes": 0.232}, "HSE06": {"electrons": -0.001, "holes": 0.234}, "dielectric-dependent hybrid": {"electrons": -0.061, "holes": 0.112}, "that hybrid with spin–orbit coupling": {"electrons": -0.061, "holes": 0.112}}, "calculated_alignment": "between straddling and staggered, as one barrier is under 0.1 eV", "layers": [{"material": "β-Al₀.₇₅In₀.₅Ga₀.₇₅O₃", "is_an_ordered_model_of_an_alloy": true, "strains_along_the_cell_vectors_in_the_plane_percent": [-1.57, -1.46], "principal_strains_in_the_plane_percent": [-1.57, -1.46], "strain_along_the_growth_percent": 1.46, "mean_bonds_A": {"In–O": 2.13, "Al–O": 1.963, "Al–O in tetrahedra": 1.796, "Ga–O in tetrahedra": 1.834}, "electronic_permittivity_r2scan": 3.53, "share_of_exact_exchange": 0.283, "orbitals_of_the_edges_r2scan": {"valence": {"O 2s": 0.005, "O 2p": 0.97, "Al 3p": 0.011}, "conduction": {"O 2s": 0.274, "O 2p": 0.11, "In 5s": 0.237, "In 5p": 0.017, "Al 3s": 0.089, "Ga 4s": 0.261, "Ga 4p": 0.006}}, "gap_eV": {"r²SCAN": 2.868, "HSE06": 3.937, "dielectric-dependent hybrid": 4.989, "that hybrid with spin–orbit coupling": 4.99}, "structure_before_relaxing_A": {"symbols": ["O", "O", "O", "O", "O", "O", "O", "O", "O", "O", "O", "O", "In", "Al", "In", "Al", "Al", "Ga", "Ga", "Ga"], "cell": [[12.254, 0.0, 0.0], [0.0, 3.039, 0.0], [-1.319176, 0.0, 5.747378]], "positions": [[1.876801, 0.0, 0.632212], [8.003801, 1.5195, 0.632212], [5.738956, 0.0, 1.477076], [11.865956, 1.5195, 1.477076], [9.557578, 0.0, 2.511604], [3.430578, 1.5195, 2.511604], [1.377246, 0.0, 3.235774], [7.504246, 1.5195, 3.235774], [5.195868, 0.0, 4.270302], [-0.931132, 1.5195, 4.270302], [9.058023, 0.0, 5.115166], [2.931023, 1.5195, 5.115166], [7.673419, 0.0, 1.804677], [1.546419, 1.5195, 1.804677], [3.261405, 0.0, 3.942701], [9.388405, 1.5195, 3.942701], [10.880709, 0.0, 1.178212], [4.753709, 1.5195, 1.178212], [0.054115, 0.0, 4.569165], [6.181115, 1.5195, 4.569165]]}, "structure_after_relaxing_A": {"symbols": ["O", "O", "O", "O", "O", "O", "O", "O", "O", "O", "O", "O", "In", "Al", "In", "Al", "Al", "Ga", "Ga", "Ga"], "cell": [[12.254, 0.0, 0.0], [0.0, 3.039, 0.0], [-1.298709, 0.0, 5.778112]], "positions": [[1.706125, 0.0, 0.634232], [8.162455, 1.5195, 0.583426], [5.629499, 0.0, 1.453882], [11.808489, 1.5195, 1.432512], [9.77017, 0.0, 2.624426], [3.262565, 1.5195, 2.322403], [1.208313, 0.0, 3.103068], [7.707022, 1.5195, 3.462701], [5.336632, 0.0, 4.300898], [-0.90853, 1.5195, 4.318734], [9.261137, 0.0, 5.210167], [2.773596, 1.5195, 5.185341], [7.724543, 0.0, 1.924973], [1.375193, 1.5195, 1.734255], [3.252093, 0.0, 3.846607], [9.548168, 1.5195, 4.074853], [10.920816, 0.0, 1.201477], [4.648084, 1.5195, 1.113076], [0.05838, 0.0, 4.596423], [6.308166, 1.5195, 4.657663]]}}, {"material": "β-Ga₂O₃", "is_an_ordered_model_of_an_alloy": false, "strains_along_the_cell_vectors_in_the_plane_percent": [0.0, 0.0], "principal_strains_in_the_plane_percent": [0.0, 0.0], "strain_along_the_growth_percent": -0.01, "mean_bonds_A": {"Ga–O": 1.998, "Ga–O in tetrahedra": 1.844}, "electronic_permittivity_r2scan": 3.77, "share_of_exact_exchange": 0.265, "orbitals_of_the_edges_r2scan": {"valence": {"O 2p": 0.986, "Ga 4p": 0.005, "Ga 3d": 0.007}, "conduction": {"O 2s": 0.318, "O 2p": 0.009, "Ga 4s": 0.66, "Ga 4p": 0.012}}, "gap_eV": {"r²SCAN": 3.023, "HSE06": 4.17, "dielectric-dependent hybrid": 5.04, "that hybrid with spin–orbit coupling": 5.041}, "structure_before_relaxing_A": {"symbols": ["O", "O", "O", "O", "O", "O", "O", "O", "O", "O", "O", "O", "Ga", "Ga", "Ga", "Ga", "Ga", "Ga", "Ga", "Ga"], "cell": [[12.254, 0.0, 0.0], [0.0, 3.039, 0.0], [-1.386625, 0.0, 5.641077]], "positions": [[1.869381, 0.0, 0.620518], [7.996381, 1.5195, 0.620518], [5.721621, 0.0, 1.449757], [11.848621, 1.5195, 1.449757], [9.528103, 0.0, 2.465151], [3.401103, 1.5195, 2.465151], [1.339272, 0.0, 3.175926], [7.466272, 1.5195, 3.175926], [5.145753, 0.0, 4.19132], [-0.981247, 1.5195, 4.19132], [8.997993, 0.0, 5.020559], [2.870993, 1.5195, 5.020559], [7.65224, 0.0, 1.771298], [1.52524, 1.5195, 1.771298], [3.215135, 0.0, 3.869779], [9.342135, 1.5195, 3.869779], [10.866882, 0.0, 1.156421], [4.739882, 1.5195, 1.156421], [0.000493, 0.0, 4.484656], [6.127493, 1.5195, 4.484656]]}, "structure_after_relaxing_A": {"symbols": ["O", "O", "O", "O", "O", "O", "O", "O", "O", "O", "O", "O", "Ga", "Ga", "Ga", "Ga", "Ga", "Ga", "Ga", "Ga"], "cell": [[12.254, 0.0, 0.0], [0.0, 3.039, 0.0], [-1.386338, 0.0, 5.640738]], "positions": [[1.861229, -0.0, 0.615715], [7.988229, 1.5195, 0.615715], [5.726313, -0.0, 1.445238], [11.853313, 1.5195, 1.445238], [9.524832, -0.0, 2.462098], [3.397832, 1.5195, 2.462098], [1.34283, -0.0, 3.178639], [7.46983, 1.5195, 3.178639], [5.141349, -0.0, 4.1955], [-0.985651, 1.5195, 4.1955], [9.006433, -0.0, 5.025023], [2.879433, 1.5195, 5.025023], [7.636168, -0.0, 1.773907], [1.509168, 1.5195, 1.773907], [3.231494, -0.0, 3.866831], [9.358494, 1.5195, 3.866831], [10.86025, -0.0, 1.157464], [4.73325, 1.5195, 1.157464], [0.007411, -0.0, 4.483274], [6.134411, 1.5195, 4.483274]]}}], "superlattice": {"thicknesses_A": {"β-Al₀.₇₅In₀.₅Ga₀.₇₅O₃": 14.4, "β-Ga₂O₃": 14.1}, "atoms_held": [1, 4, 7, 10, 13, 16, 19, 21, 23, 25, 26, 28, 31, 34, 37, 39, 41, 44, 46, 48, 51, 53, 54, 56, 58, 60, 63, 66, 69, 72, 75, 78, 80, 82, 85, 88, 91, 93, 95, 98], "structure_before_relaxing_A": {"symbols": ["O", "O", "O", "O", "O", "O", "O", "O", "O", "O", "O", "O", "O", "O", "O", "O", "O", "O", "O", "O", "O", "O", "O", "O", "O", "O", "O", "O", "O", "O", "In", "In", "In", "Al", "Al", "Al", "In", "In", "Al", "Al", "Al", "Al", "Al", "Ga", "Ga", "Ga", "Ga", "Ga", "Ga", "Ga", "O", "O", "O", "O", "O", "O", "O", "O", "O", "O", "O", "O", "O", "O", "O", "O", "O", "O", "O", "O", "O", "O", "O", "O", "O", "O", "O", "O", "O", "O", "Ga", "Ga", "Ga", "Ga", "Ga", "Ga", "Ga", "Ga", "Ga", "Ga", "Ga", "Ga", "Ga", "Ga", "Ga", "Ga", "Ga", "Ga", "Ga", "Ga"], "cell": [[12.254, 0.0, 0.0], [0.0, 3.039, 0.0], [5.541382, 0.0, 28.547125]], "positions": [[1.706125, 0.0, 0.634232], [12.661416, 0.0, 6.412344], [11.362707, 0.0, 12.190456], [8.162455, 1.5195, 0.583426], [6.863746, 1.5195, 6.361538], [5.565037, 1.5195, 12.13965], [5.629499, 0.0, 1.453882], [4.33079, 0.0, 7.231994], [3.032081, 0.0, 13.010106], [11.808489, 1.5195, 1.432512], [10.50978, 1.5195, 7.210624], [9.211071, 1.5195, 12.988736], [9.77017, 0.0, 2.624426], [8.471461, 0.0, 8.402538], [7.172752, 0.0, 14.18065], [3.262565, 1.5195, 2.322403], [1.963856, 1.5195, 8.100515], [12.919147, 1.5195, 13.878627], [1.208313, 0.0, 3.103068], [12.163604, 0.0, 8.88118], [7.707022, 1.5195, 3.462701], [6.408313, 1.5195, 9.240813], [5.336632, 0.0, 4.300898], [4.037923, 0.0, 10.07901], [11.34547, 1.5195, 4.318734], [10.046761, 1.5195, 10.096846], [9.261137, 0.0, 5.210167], [7.962428, 0.0, 10.988279], [2.773596, 1.5195, 5.185341], [13.728887, 1.5195, 10.963453], [7.724543, 0.0, 1.924973], [6.425834, 0.0, 7.703085], [5.127125, 0.0, 13.481197], [1.375193, 1.5195, 1.734255], [12.330484, 1.5195, 7.512367], [11.031775, 1.5195, 13.290479], [3.252093, 0.0, 3.846607], [1.953384, 0.0, 9.624719], [9.548168, 1.5195, 4.074853], [8.249459, 1.5195, 9.852965], [10.920816, 0.0, 1.201477], [9.622107, 0.0, 6.979589], [8.323398, 0.0, 12.757701], [4.648084, 1.5195, 1.113076], [3.349375, 1.5195, 6.891188], [14.304666, 1.5195, 12.6693], [12.31238, 0.0, 4.596423], [11.013671, 0.0, 10.374535], [6.308166, 1.5195, 4.657663], [5.009457, 1.5195, 10.435775], [10.175288, 0.0, 17.881364], [8.78895, 0.0, 23.522102], [4.048288, 1.5195, 17.881364], [14.91595, 1.5195, 23.522102], [14.040372, 0.0, 18.710887], [12.654034, 0.0, 24.351625], [7.913372, 1.5195, 18.710887], [6.527034, 1.5195, 24.351625], [5.584891, 0.0, 19.727747], [16.452553, 0.0, 25.368485], [11.711891, 1.5195, 19.727747], [10.325553, 1.5195, 25.368485], [11.043227, 0.0, 14.80355], [9.656889, 0.0, 20.444288], [8.270551, 0.0, 26.085026], [4.916227, 1.5195, 14.80355], [15.783889, 1.5195, 20.444288], [14.397551, 1.5195, 26.085026], [14.841746, 0.0, 15.820411], [13.455408, 0.0, 21.461149], [12.06907, 0.0, 27.101887], [8.714746, 1.5195, 15.820411], [7.328408, 1.5195, 21.461149], [5.94207, 1.5195, 27.101887], [6.45283, 0.0, 16.649934], [5.066492, 0.0, 22.290672], [15.934154, 0.0, 27.93141], [12.57983, 1.5195, 16.649934], [11.193492, 1.5195, 22.290672], [9.807154, 1.5195, 27.93141], [3.696227, 0.0, 19.039556], [14.563889, 0.0, 24.680294], [9.823227, 1.5195, 19.039556], [8.436889, 1.5195, 24.680294], [12.931891, 0.0, 15.491742], [11.545553, 0.0, 21.13248], [10.159215, 0.0, 26.773218], [6.804891, 1.5195, 15.491742], [5.418553, 1.5195, 21.13248], [16.286215, 1.5195, 26.773218], [6.920309, 0.0, 18.423113], [5.533971, 0.0, 24.063851], [13.047309, 1.5195, 18.423113], [11.660971, 1.5195, 24.063851], [9.707808, 0.0, 16.108185], [8.32147, 0.0, 21.748923], [6.935132, 0.0, 27.389661], [3.580808, 1.5195, 16.108185], [14.44847, 1.5195, 21.748923], [13.062132, 1.5195, 27.389661]]}, "structure_after_relaxing_A": {"symbols": ["O", "O", "O", "O", "O", "O", "O", "O", "O", "O", "O", "O", "O", "O", "O", "O", "O", "O", "O", "O", "O", "O", "O", "O", "O", "O", "O", "O", "O", "O", "In", "In", "In", "Al", "Al", "Al", "In", "In", "Al", "Al", "Al", "Al", "Al", "Ga", "Ga", "Ga", "Ga", "Ga", "Ga", "Ga", "O", "O", "O", "O", "O", "O", "O", "O", "O", "O", "O", "O", "O", "O", "O", "O", "O", "O", "O", "O", "O", "O", "O", "O", "O", "O", "O", "O", "O", "O", "Ga", "Ga", "Ga", "Ga", "Ga", "Ga", "Ga", "Ga", "Ga", "Ga", "Ga", "Ga", "Ga", "Ga", "Ga", "Ga", "Ga", "Ga", "Ga", "Ga"], "cell": [[12.254, 0.0, 0.0], [0.0, 3.039, 0.0], [5.541382, 0.0, 28.547125]], "positions": [[1.729373, -0.0, 0.659903], [12.661416, 0.0, 6.412344], [11.395151, -0.0, 12.221242], [8.085756, 1.5195, 0.508273], [6.863746, 1.5195, 6.361538], [5.56175, 1.5195, 12.116166], [5.60197, -0.0, 1.500251], [4.33079, 0.0, 7.231994], [2.953903, 0.0, 12.920498], [11.828633, 1.5195, 1.444702], [10.50978, 1.5195, 7.210624], [9.244655, 1.5195, 13.027449], [9.756658, -0.0, 2.623605], [8.471461, 0.0, 8.402538], [7.118377, 0.0, 14.079989], [3.268757, 1.5195, 2.313112], [1.963856, 1.5195, 8.100515], [12.919603, 1.5195, 14.02439], [1.216261, -0.0, 3.112988], [12.163604, 0.0, 8.88118], [7.698853, 1.5195, 3.441526], [6.408313, 1.5195, 9.240813], [5.332681, -0.0, 4.331774], [4.037923, 0.0, 10.07901], [11.339909, 1.5195, 4.309042], [10.046761, 1.5195, 10.096846], [9.261137, 0.0, 5.210167], [7.979532, 0.0, 10.986579], [2.773596, 1.5195, 5.185341], [13.66271, 1.5195, 10.957668], [7.717327, 0.0, 1.871831], [6.425834, 0.0, 7.703085], [5.017967, 0.0, 13.414642], [1.395591, 1.5195, 1.763823], [12.330484, 1.5195, 7.512367], [11.087872, 1.5195, 13.336558], [3.270467, 0.0, 3.844688], [1.953384, 0.0, 9.624719], [9.530354, 1.5195, 4.07457], [8.249459, 1.5195, 9.852965], [10.934036, -0.0, 1.251086], [9.622107, 0.0, 6.979589], [8.350099, 0.0, 12.734702], [4.656657, 1.5195, 1.084539], [3.349375, 1.5195, 6.891188], [14.200627, 1.5195, 12.691816], [12.31238, 0.0, 4.596423], [11.029043, -0.0, 10.386513], [6.308166, 1.5195, 4.657663], [5.001781, 1.5195, 10.419968], [10.200969, 0.0, 17.888176], [8.78895, 0.0, 23.522102], [4.016289, 1.5195, 17.877028], [14.91595, 1.5195, 23.522102], [14.040372, 0.0, 18.710887], [12.660367, -0.0, 24.372193], [7.913372, 1.5195, 18.710887], [6.52637, 1.5195, 24.322846], [5.584891, 0.0, 19.727747], [16.459638, -0.0, 25.393817], [11.711891, 1.5195, 19.727747], [10.314557, 1.5195, 25.349445], [10.962766, 0.0, 14.714608], [9.656889, 0.0, 20.444288], [8.250731, 0.0, 26.072928], [4.911725, 1.5195, 14.930531], [15.783889, 1.5195, 20.444288], [14.419984, 1.5195, 26.105039], [14.777424, 0.0, 15.743691], [13.455408, 0.0, 21.461149], [12.025743, -0.0, 27.108682], [8.756354, 1.5195, 15.86308], [7.328408, 1.5195, 21.461149], [5.959368, 1.5195, 27.068386], [6.503116, 0.0, 16.642875], [5.066492, 0.0, 22.290672], [16.032187, -0.0, 28.056466], [12.548391, 1.5195, 16.621258], [11.193492, 1.5195, 22.290672], [9.753679, 1.5195, 27.877642], [3.696227, 0.0, 19.039556], [14.598699, 0.0, 24.691916], [9.823227, 1.5195, 19.039556], [8.414831, 1.5195, 24.67214], [12.837683, 0.0, 15.429509], [11.545553, 0.0, 21.13248], [10.130304, 0.0, 26.72368], [6.883996, 1.5195, 15.494143], [5.418553, 1.5195, 21.13248], [16.294864, 1.5195, 26.86634], [6.926287, 0.0, 18.421661], [5.533971, 0.0, 24.063851], [13.033496, 1.5195, 18.407485], [11.660971, 1.5195, 24.063851], [9.732244, 0.0, 16.113718], [8.32147, 0.0, 21.748923], [6.925201, -0.0, 27.407926], [3.493287, 1.5195, 16.132452], [14.44847, 1.5195, 21.748923], [13.03716, 1.5195, 27.33933]]}}, "run_times": ["r²SCAN relaxation of a strained layer in the DFT code (20 atoms): 53 s on 16 vCPUs (Intel Xeon).", "r²SCAN bands and permittivity of a strained layer in the DFT code (20 atoms): 69 s on 16 vCPUs (AMD EPYC).", "r²SCAN, HSE06, dielectric-dependent hybrid and spin–orbit levels of a strained layer in the DFT code (20 atoms): 104 s on 16 vCPUs (Intel Xeon).", "r²SCAN relaxation of a strained layer in the DFT code (20 atoms): 25 s on 16 vCPUs (AMD EPYC).", "r²SCAN bands and permittivity of a strained layer in the DFT code (20 atoms): 334 s on 16 vCPUs (AMD EPYC).", "r²SCAN, HSE06, dielectric-dependent hybrid and spin–orbit levels of a strained layer in the DFT code (20 atoms): 135 s on 16 vCPUs (Intel Xeon).", "r²SCAN relaxation of the superlattice (100 atoms): 88 s on 16 vCPUs (AMD EPYC)."]}